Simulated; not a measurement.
{"formula": "RbCl", "space_group": "Fm-3m", "property": "relaxed structure and ground state", "method": {"name": "PBEsol", "program": "VASP 6.6.1", "in_general": "The crystal is relaxed with density functional theory in VASP, a plane-wave PAW code, using PBEsol, a GGA functional, with spin. DFT starts from a learned potential's guess (PET-MAD or PET-OMat) where that lies near the starting structure, and from the starting structure too where the guess goes far. A few collinear magnetic orders are tried wherever a moment survives, and the relaxation keeps the starting symmetry unless such an order lowers it. All this is at 0 K, for perfectly ordered crystals, without zero-point energy, spin–orbit coupling, a Hubbard U or long-range dispersion forces. VASP gives the energies, forces and stresses, and our own optimiser moves the atoms and the cell, with the stress corrected for the finite cutoff."}, "values": {"volume_Å3_per_atom": 35.05, "density_g_per_cm3": 2.86, "formation_energy_eV_per_atom": -1.981, "band_gap_eV": 4.89, "least_direct_gap_eV": 4.89, "magnetic_order": "none"}, "structure": {"cell": {"a": 6.545}, "sites": [["Rb", "4a", 0, 0, 0], ["Cl", "4b", 0.5, 0.5, 0.5]], "relaxed_in": "PBEsol", "starting_structure": "a measured one from the Crystallography Open Database", "before_relaxation": {"space_group": "Fm-3m", "cell": {"a": 6.579}, "sites": [["Rb", "4a", 0, 0, 0], ["Cl", "4b", 0.5, 0.5, 0.5]]}}, "measured": ["Measured at an unlisted temperature: a = 6.579 Å (source paper unknown; COD 9009736). That cell is probably in the old kX units, and so may be 0.2% too short. The relaxed volume is 1.5% smaller."], "notes_on_the_results": {"notes": ["Relaxed RbCl: space group Fm-3m, 2 atoms in the primitive cell, 35.05 Å³ per atom, 2.86 g/cm³", "Neighbours: Rb has 6 Cl at 3.27 Å [RbCl₆ octahedron]. Cl has 6 Rb at 3.27 Å.", "Formation energy: −1.981 eV per atom, from bcc Rb (space group Im-3m) and Cl₂ molecules.", "Magnetism: no moments survive from a start with parallel spins.", "Band gap (PBEsol): 4.89 eV, direct, at Γ."]}, "run_times": {"this_calculation": ["VASP, PBEsol single point (2 atoms, 4×4×4 k-mesh, spin-polarised, light settings): 7 s on 16 vCPUs (AMD EPYC).", "The learned potential PET-OMat, finite-difference Hessian to precondition DFT's relaxation, 2 runs (2 atoms): 8 to 9 s each on 4 vCPUs (AMD EPYC).", "VASP, PBEsol relaxation, 2 runs (2 atoms, 3 steps): 17 s (4×4×4 k-mesh) and 28 s (7×7×7 k-mesh) on 16 vCPUs.", "VASP, PBEsol single point with band energies (2 atoms, 5×5×5 k-mesh, bands at 49 k-points): 18 s on 16 vCPUs (AMD EPYC).", "Together these used 20 vCPU-minutes."]}}